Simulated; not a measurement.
{"formula": "SrCa5O6", "space_group": "C2/m", "property": "point defect", "of": {"defect": "Sr on Ca's site", "site": ["Ca", "4g", 0, 0.3334, 0]}, "method": {"name": "r²SCAN supercell at one k-point, searched from several starting structures in PBEsol, corrected for its size, and set against HSE06's band edges", "program": "VASP 6.6.1, with our DFT code for the band edges and the permittivity, and pydefect 0.10.1 for the correction", "known_error": "This sort of defect wasn't checked systematically, but donors' levels deeper than 0.1 eV were 0.4 eV from measured ones on average, and anion vacancies' 0.6 eV; formation energies were 0.5 eV off for Schottky and Frenkel pairs, nearly all in halides, and a like calculation of neutral oxygen vacancies was 0.8 eV off."}, "notes": ["O₂ is taken as no richer than at 1000 K and 1 bar, and all else is at 0 K.", "An electron that might trap itself beside it wasn't sought. Only the nearest neighbours are listed, so longer bonds may be left out. HSE06 often makes so wide a gap too narrow, by a few tenths of an eV or, in the widest, by over 2 eV, so levels may lie further from one edge or both than is given, and one just inside the true gap may be missed. The edges' error also passes into the formation energies of charged states, and of those with a shallow or localised carrier.", "The remaining notes are on the crystal's structure and ground state.", "The gap in r²SCAN is typically 20 to 30% too narrow, by our tests."], "caution": "Some of these results are doubtful; see the notes after them.", "values": {"host_band_gap_eV": 5.19, "stable_charges": [0], "transition_levels": [], "formation_energy_with_fermi_level_at_valence_band_top_eV": {"0": 0.19}, "formation_energy_with_fermi_level_in_mid_gap_eV": 0.19, "growth_for_these_energies": {"favours_the_defect": "most", "chemical_potentials_from_elements_at_0_K_eV": {"Sr": 0.0, "Ca": -0.49}, "in_equilibrium_with": ["the phases into which the crystal would decompose, in its place", "solid CaO from the Materials Project", "solid SrO from the Materials Project"]}}, "structure": {"cell": {"a": 5.954, "b": 10.314, "c": 5.949, "beta": 109.48}, "sites": [["Sr", "2a", 0, 0, 0], ["Ca", "2d", 0, 0.5, 0.5], ["Ca", "4g", 0, 0.3334, 0], ["Ca", "4h", 0, 0.1683, 0.5], ["O", "4i", 0.2582, 0, 0.7435], ["O", "8j", 0.2433, 0.3281, 0.7462]], "relaxed_in": "r²SCAN", "starting_structure": "a calculated one from the Alexandria database"}, "ground_state": {"method": "r²SCAN", "program": "our DFT code", "energy_above_hull_meV_per_atom": 19, "magnetic_order": "none"}, "notes_on_the_results": {"notes": ["Charges from +2 to −2 were calculated, in a supercell of 60 atoms whose images lie 9.7 Å apart. There, at one mean-value k-point, away from Γ, VASP relaxed 19 defect structures with PBEsol, and then, with r²SCAN, the best at each charge that the defect held. A relaxation stops, often at its first step in the second functional, once it is predicted to gain under 4 meV more in the first or 8 meV in the second, and that gain is counted. One that runs out of steps may have up to 50 meV left. The size correction (after Kumagai and Oba) uses a static permittivity of 15.3 to 15.6 by axis. Of three sites it is on the one that is lowest at a charge of 0, by 0.03 and 0.04 eV in PBEsol. Its other charges were started only there, and on another site its levels may differ.", "Aligned by the mean electrostatic potential, HSE06's valence-band top lies 0.73 eV below r²SCAN's, and its conduction-band bottom 0.38 eV above r²SCAN's, whose gap is 4.09 eV with the supercell's settings. Unless it is said below, a deep level stays put while those edges move, so its depth changes by that edge's shift.", "At a charge of 0, it has 6 O at 2.50 Å, where Ca had 6 O at 2.42 Å. At a charge of +1 the defect has the localised hole. 59% of its orbital is on one O, with 16% on another O, 4.8 Å away. The first O's 4 bonds to Ca, of 2.36 to 2.47 Å, lengthen by between 0.05 and 0.09 Å, and its 2 bonds to Sr, of 2.50 Å, lengthen by between 0.01 and 0.08 Å.", "These energies put the crystal 19 meV per atom above its competing phases of other formulas, which is within the functional's error, so it is taken as level with them, which narrows the chemical potentials' range or fixes them.", "The following capture's numbers are only for information, and aren't settled, since the energy of one of its two charges isn't. At a charge of +1 the defect can capture an electron from the conduction-band bottom, which frees 4.87 eV. The atoms then move, by 1.3 amu^½ Å in mass-weighted distance, and give 0.75 eV to phonons, so the emission peaks at 4.12 eV. Of that relaxation, 0.44 eV is the correction for the cell's size, mostly for the ions' polarisation beyond it. The motion and its forces are only those within the cell. By the forces that set off that motion, the phonons' mean energy is 50 meV, and so the Huang–Rhys factor is 15. That makes the band 0.45 eV wide at half its height in the cold, and 0.53 eV at 300 K. The two states' parabolas cross 5.7 eV up, which is the classical barrier to capture without light. Any error in HSE06's gap passes into these energies.", "A hole traps itself beside it by 0.32 eV, and in the perfect crystal by 0.29 eV, so the defect hardly binds it, and the energy and levels at a charge of +1 aren't counted.", "These numbers aren't settled, and are only for information. With the Fermi level at the valence-band top, the formation energy came out at 1.68 eV at a charge of +2 and −0.13 eV at +1. A localised carrier's energy is from an orbital of the distorted cell without it, and moves with its band edge from r²SCAN to HSE06. Counted from the valence-band top, the runs put the level (+1/0) at 0.32 eV."]}, "run_times": {"this_property": ["Our DFT code, r²SCAN single point (12 atoms, 60 k-points): 9 s on 4 vCPUs (AMD EPYC).", "Our DFT code, HSE06 single point with band energies (12 atoms, 36 k-points, bands at 1 k-point): 34 s on 16 vCPUs (AMD EPYC).", "Our DFT code, r²SCAN single point with band energies (12 atoms, 5×5×5 k-mesh, bands at 4 k-points): 13 s on 4 vCPUs (AMD EPYC).", "Our DFT code, r²SCAN DFPT Γ-point phonons, permittivity and Born charges with their ground state (12 atoms, 60 k-points, further k-points of its own for the field's response): 26 s on 16 vCPUs (AMD EPYC).", "pydefect, finite-size charge corrections, 16 runs: 2 to 5 s each on 4 vCPUs, summing to 42 s.", "Its runs, timed or not, include those on the perfect crystal, and any on an element, but not those behind its hull of competing phases."]}}